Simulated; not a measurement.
{"formula": "AgBO2", "space_group": "C2/m", "property": "effective masses", "method": {"name": "r²SCAN without spin–orbit coupling or phonons, as the bare bands' conductivity masses, averaged over each edge's carriers at 300 K", "program": "The DFT code and BoltzTraP2 26.3.1", "known_error": "In our tests against HSE06 with spin–orbit coupling, r²SCAN's mean masses were 8% off for the electrons of 12 semiconductors and 13% off for the holes of nine, which were mostly too light."}, "notes": ["A carrier's mass is the harmonic mean over directions.", "The distance to the next band is the least at one k-point, among the states within 0.1 eV of the edge.", "Coordinates of k are in the reciprocal axes of the conventional cell.", "The remaining notes are on the crystal's structure and ground state.", "r²SCAN puts Cu's and Ag's filled d levels too high, so such a compound's gap is typically 0.8 to 1.5 eV too narrow, and can close."], "caution": "The crystal's structure or ground state is in some doubt; see the notes after the results.", "structure": {"cell": {"a": 10.089, "b": 4.033, "c": 5.128, "beta": 109.94}, "sites": [["Ag", "4i", 0.1898, 0, 0.6272], ["B", "4g", 0, 0.2514, 0], ["O", "4i", 0.0215, 0, 0.2206], ["O", "4i", 0.3886, 0, 0.968]], "relaxed_in": "r²SCAN", "starting_structure": "a calculated one from the Alexandria database"}, "values": {"electron_mass_mₑ": 0.72, "electron_masses_by_direction_mₑ": {"at 29° from [101]": 0.41, "at 9° from [10−1]": 0.88, "along b": 1.8}, "electron_density_of_states_mass_mₑ": 0.84, "effective_density_of_conduction_states_at_300_K_per_cm3": 1.9e+19, "conduction_bottom_at": "Γ", "distance_to_the_next_conduction_band_eV": 3.72, "hole_mass_mₑ": 2.3, "hole_masses_by_direction_mₑ": {"at 6° from the normal to the ab plane": 1.3, "at 6° from a": 3.7, "along b": 4.0}, "hole_density_of_states_mass_mₑ": 3.9, "effective_density_of_valence_states_at_300_K_per_cm3": 2e+20, "valence_top_at": "near k = (0.34, 0, 0.02)", "distance_to_the_next_valence_band_eV": 0.53}, "ground_state": {"method": "r²SCAN", "program": "dft", "energy_above_hull_meV_per_atom": 76, "magnetic_order": "none"}, "notes_on_the_results": {"notes": ["The remaining notes are on the crystal's structure and ground state.", "Another structure of this formula, one from the Materials Project in space group Pbcn, lies 76 meV per atom below the crystal."]}, "run_times": {"this_property": ["r²SCAN single point with band energies, 3 runs (8 atoms, 100 k-points): from 6 s (bands at 1 k-point) to 11 s (bands at 250 k-points) on 4 vCPUs (AMD EPYC), summing to 27 s.", "r²SCAN single point with band energies, 3 runs (8 atoms, 100 k-points): from 6 s (bands at 320 k-points) to 15 s (bands at 278 k-points) on 16 vCPUs, summing to 29 s.", "BoltzTraP2, band interpolation and Boltzmann transport (8 atoms, 2 bands, 635 irreducible k-points): 10 s on 4 vCPUs (AMD EPYC).", "Together these used 10 vCPU-minutes."]}}